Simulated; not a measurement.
{"material": "amorphous La₀.₆Zr₀.₄O₁.₇ on GaN", "family": "amorphous insulators on GaN and silicon carbide", "design": {"channel": "GaN", "host": "La", "guest": "Zr", "share": 0.4, "nitrogen": 0}, "what": "one periodic stack of partly crystallised La₀.₆Zr₀.₄O₁.₇ and GaN(0001), with two interfaces", "formula": "Ga120La22Zr15H18N120O72", "method": "Quenched from the melt with the learned potential PET-MAD, and partly relaxed in r²SCAN with the channel's inner planes held. The barriers use this stack's line-up, HSE06 edges for the channel, and dielectric-dependent PBE0 edges for the vibrating glass. The channel is two mirrored halves, whose backs are capped with hydrogen and face each other across a gap.", "check_against_measurements": {"summary": "Barriers for holes were compared with 18 photoemission values from three groups, mostly of simple oxides on GaN. A change of insulator within one group's values was 0.63 eV off, against 1.03 eV for predicting no change, but among the metal oxides alone it was hardly better than predicting no change. Barriers for electrons failed the same check (1.6 eV off, no better than no change), and oxynitrides, the interface's own dipole and the other properties are unchecked.", "properties": {"barrier for holes": {"bar": "missed, with an error in a change of 0.63 eV, where 0.5 was allowed and predicting no change gives 1.03", "least_change_taken_as_resolved": "0.65 eV"}}, "failed": {"barrier for electrons": "an error in a change of 1.63 eV, against a bar of 0.50 and 1.60 for predicting no change"}}, "known_limit": "Against 12 measured cases on GaN and SiC, ten of this method's conduction edges were within about 0.8 eV, as often high as low. MgO's was about 3 eV too low, and that of an oxide of Al and Ti 1.5 eV too high. So a change in the barrier for electrons between insulators was no better than predicting none.", "caveats": ["By our own rule, a cell is partly crystallised if its cations' strongest Bragg peak is over half a perfect crystal's. Glassy ones have 0.15 to 0.4 of it, and some lie between.", "The hybrid's gaps of these glasses can miss those of real films by about 2 eV either way. Silica's is 9.9 eV against a measured 8.9 (Afanas'ev and Stesmans, 2000), and MgO's barriers on GaN are 2.3 eV for holes and 0.1 for electrons, against a measured 1.2 and 2.8 (Supardan and colleagues, 2019)."], "against_photoemission": "This very pair wasn't compared. In the check's La₂O₃ on GaN, the barrier for holes is 0.97 eV below one group's measured value. This design may miss by another amount.", "quench_ps": 13.8, "partly_crystallised": true, "strongest_bragg_peak_of_the_cations": 0.655, "barriers_ev": {"electrons": 0.947, "holes": 1.446}, "r2scan_gap_at_one_k_point_ev": 2.23, "largest_force_left_ev_angstrom": 0.592, "structure_from_learned_potential": {"lattice_angstrom": [[9.567, 5.524, 0.0], [-9.567, 5.524, 0.0], [0.0, 0.0, 46.051]], "sites_fractional": [["Ga", 0.0044, 0.5045, 0.61], ["Ga", 0.1585, 0.8309, 0.6073], ["Ga", 1.0, 0.003, 0.6108], ["Ga", 0.1678, 0.3353, 0.61], ["Ga", 0.3354, 0.6741, 0.608], ["Ga", 0.3334, 0.1619, 0.6108], ["Ga", 0.496, 0.491, 0.61], ["Ga", 0.6661, 0.8384, 0.6099], ["Ga", 0.5016, 0.0027, 0.6061], ["Ga", 0.6684, 0.3357, 0.608], ["Ga", 0.829, 0.6674, 0.6091], ["Ga", 0.836, 0.1711, 0.6088], ["N", 0.1664, 0.6685, 0.5944], ["N", 0.3299, 0.9968, 0.5949], ["N", 0.1686, 0.1681, 0.597], ["N", 0.3337, 0.5021, 0.5965], ["N", 0.5019, 0.8356, 0.5941], ["N", 0.4977, 0.3282, 0.5948], ["N", 0.6598, 0.6656, 0.5965], ["N", 0.8348, 0.0027, 0.5959], ["N", 0.6705, 0.1704, 0.5945], ["N", 0.8368, 0.504, 0.5958], ["N", 0.9941, 0.8361, 0.5949], ["N", 0.0025, 0.3365, 0.5956], ["Ga", 0.1663, 0.6666, 0.5524], ["Ga", 0.3326, 1.0, 0.5526], ["Ga", 0.1671, 0.1667, 0.5537], ["Ga", 0.3336, 0.5, 0.5534], ["Ga", 0.5005, 0.8332, 0.5522], ["Ga", 0.4993, 0.3324, 0.5528], ["Ga", 0.6654, 0.6665, 0.5535], ["Ga", 0.8338, 0.0001, 0.5532], ["Ga", 0.6678, 0.1676, 0.5523], ["Ga", 0.8344, 0.5009, 0.5531], ["Ga", 0.9988, 0.834, 0.5527], ["Ga", 0.0005, 0.334, 0.5531], ["N", 0.0, 0.5, 0.539], ["N", 0.1667, 0.8333, 0.539], ["N", 0.0, 0.0, 0.539], ["N", 0.1667, 0.3333, 0.539], ["N", 0.3333, 0.6667, 0.539], ["N", 0.3333, 0.1667, 0.539], ["N", 0.5, 0.5, 0.539], ["N", 0.6667, 0.8333, 0.539], ["N", 0.5, 0.0, 0.539], ["N", 0.6667, 0.3333, 0.539], ["N", 0.8333, 0.6667, 0.539], ["N", 0.8333, 0.1667, 0.539], ["Ga", 0.0, 0.5, 0.4965], ["Ga", 0.1667, 0.8333, 0.4965], ["Ga", 0.0, 0.0, 0.4965], ["Ga", 0.1667, 0.3333, 0.4965], ["Ga", 0.3333, 0.6667, 0.4965], ["Ga", 0.3333, 0.1667, 0.4965], ["Ga", 0.5, 0.5, 0.4965], ["Ga", 0.6667, 0.8333, 0.4965], ["Ga", 0.5, 0.0, 0.4965], ["Ga", 0.6667, 0.3333, 0.4965], ["Ga", 0.8333, 0.6667, 0.4965], ["Ga", 0.8333, 0.1667, 0.4965], ["N", 0.1667, 0.6667, 0.4826], ["N", 0.3333, 1.0, 0.4826], ["N", 0.1667, 0.1667, 0.4826], ["N", 0.3333, 0.5, 0.4826], ["N", 0.5, 0.8333, 0.4826], ["N", 0.5, 0.3333, 0.4826], ["N", 0.6667, 0.6667, 0.4826], ["N", 0.8333, 1.0, 0.4826], ["N", 0.6667, 0.1667, 0.4826], ["N", 0.8333, 0.5, 0.4826], ["N", 0.0, 0.8333, 0.4826], ["N", 1.0, 0.3333, 0.4826], ["Ga", 0.1667, 0.6667, 0.4401], ["Ga", 0.3333, 1.0, 0.4401], ["Ga", 0.1667, 0.1667, 0.4401], ["Ga", 0.3333, 0.5, 0.4401], ["Ga", 0.5, 0.8333, 0.4401], ["Ga", 0.5, 0.3333, 0.4401], ["Ga", 0.6667, 0.6667, 0.4401], ["Ga", 0.8333, 1.0, 0.4401], ["Ga", 0.6667, 0.1667, 0.4401], ["Ga", 0.8333, 0.5, 0.4401], ["Ga", 0.0, 0.8333, 0.4401], ["Ga", 1.0, 0.3333, 0.4401], ["N", 0.0, 0.5, 0.4262], ["N", 0.1667, 0.8333, 0.4262], ["N", 0.0, 0.0, 0.4262], ["N", 0.1667, 0.3333, 0.4262], ["N", 0.3333, 0.6667, 0.4262], ["N", 0.3333, 0.1667, 0.4262], ["N", 0.5, 0.5, 0.4262], ["N", 0.6667, 0.8333, 0.4262], ["N", 0.5, 0.0, 0.4262], ["N", 0.6667, 0.3333, 0.4262], ["N", 0.8333, 0.6667, 0.4262], ["N", 0.8333, 0.1667, 0.4262], ["Ga", 0.0, 0.5, 0.3837], ["Ga", 0.1667, 0.8333, 0.3837], ["Ga", 0.0, 0.0, 0.3837], ["Ga", 0.1667, 0.3333, 0.3837], ["Ga", 0.3333, 0.6667, 0.3837], ["Ga", 0.3333, 0.1667, 0.3837], ["Ga", 0.5, 0.5, 0.3837], ["Ga", 0.6667, 0.8333, 0.3837], ["Ga", 0.5, 0.0, 0.3837], ["Ga", 0.6667, 0.3333, 0.3837], ["Ga", 0.8333, 0.6667, 0.3837], ["Ga", 0.8333, 0.1667, 0.3837], ["N", 0.1667, 0.6667, 0.3698], ["N", 0.3333, 1.0, 0.3698], ["N", 0.1667, 0.1667, 0.3698], ["N", 0.3333, 0.5, 0.3698], ["N", 0.5, 0.8333, 0.3698], ["N", 0.5, 0.3333, 0.3698], ["N", 0.6667, 0.6667, 0.3698], ["N", 0.8333, 1.0, 0.3698], ["N", 0.6667, 0.1667, 0.3698], ["N", 0.8333, 0.5, 0.3698], ["N", 0.0, 0.8333, 0.3698], ["N", 1.0, 0.3333, 0.3698], ["H", 0.3333, 1.0, 0.3476], ["H", 0.1667, 0.1667, 0.3476], ["H", 0.3333, 0.5, 0.3476], ["H", 0.5, 0.8333, 0.3476], ["H", 0.6667, 0.6667, 0.3476], ["H", 0.6667, 0.1667, 0.3476], ["H", 0.8333, 0.5, 0.3476], ["H", 0.0, 0.8333, 0.3476], ["H", 1.0, 0.3333, 0.3476], ["Ga", 0.9967, 0.4942, 0.0013], ["Ga", 0.1611, 0.8226, 0.9995], ["Ga", 0.0019, 0.996, 0.001], ["Ga", 0.1694, 0.335, 0.002], ["Ga", 0.3422, 0.6663, 0.9989], ["Ga", 0.3323, 0.1635, 0.002], ["Ga", 0.4977, 0.4935, 0.9986], ["Ga", 0.6712, 0.839, 0.0], ["Ga", 0.4983, 0.9945, 0.002], ["Ga", 0.6635, 0.327, 0.9983], ["Ga", 0.8279, 0.6575, 0.997], ["Ga", 0.8399, 0.1664, 0.0015], ["N", 0.1693, 0.661, 0.0128], ["N", 0.3282, 0.9926, 0.0141], ["N", 0.1671, 0.1651, 0.0146], ["N", 0.3375, 0.4996, 0.0142], ["N", 0.5023, 0.8314, 0.0147], ["N", 0.5009, 0.3301, 0.0137], ["N", 0.6656, 0.6649, 0.0117], ["N", 0.8376, 0.9993, 0.0149], ["N", 0.6684, 0.164, 0.013], ["N", 0.8288, 0.4948, 0.0133], ["N", 0.9951, 0.824, 0.0127], ["N", 0.0016, 0.3328, 0.0155], ["Ga", 0.1677, 0.6661, 0.0559], ["Ga", 0.3322, 0.9986, 0.0566], ["Ga", 0.1666, 0.1665, 0.0569], ["Ga", 0.3346, 0.5006, 0.0564], ["Ga", 0.5002, 0.8325, 0.0567], ["Ga", 0.5008, 0.3337, 0.0563], ["Ga", 0.6668, 0.6664, 0.0552], ["Ga", 0.8337, 0.9997, 0.0569], ["Ga", 0.6673, 0.1671, 0.0562], ["Ga", 0.8323, 0.4997, 0.0559], ["Ga", 0.9989, 0.8314, 0.0558], ["Ga", 0.0003, 0.3334, 0.0572], ["N", 0.0, 0.5, 0.0703], ["N", 0.1667, 0.8333, 0.0703], ["N", 0.0, 0.0, 0.0703], ["N", 0.1667, 0.3333, 0.0703], ["N", 0.3333, 0.6667, 0.0703], ["N", 0.3333, 0.1667, 0.0703], ["N", 0.5, 0.5, 0.0703], ["N", 0.6667, 0.8333, 0.0703], ["N", 0.5, 0.0, 0.0703], ["N", 0.6667, 0.3333, 0.0703], ["N", 0.8333, 0.6667, 0.0703], ["N", 0.8333, 0.1667, 0.0703], ["Ga", 0.0, 0.5, 0.1128], ["Ga", 0.1667, 0.8333, 0.1128], ["Ga", 0.0, 0.0, 0.1128], ["Ga", 0.1667, 0.3333, 0.1128], ["Ga", 0.3333, 0.6667, 0.1128], ["Ga", 0.3333, 0.1667, 0.1128], ["Ga", 0.5, 0.5, 0.1128], ["Ga", 0.6667, 0.8333, 0.1128], ["Ga", 0.5, 0.0, 0.1128], ["Ga", 0.6667, 0.3333, 0.1128], ["Ga", 0.8333, 0.6667, 0.1128], ["Ga", 0.8333, 0.1667, 0.1128], ["N", 0.1667, 0.6667, 0.1267], ["N", 0.3333, 1.0, 0.1267], ["N", 0.1667, 0.1667, 0.1267], ["N", 0.3333, 0.5, 0.1267], ["N", 0.5, 0.8333, 0.1267], ["N", 0.5, 0.3333, 0.1267], ["N", 0.6667, 0.6667, 0.1267], ["N", 0.8333, 1.0, 0.1267], ["N", 0.6667, 0.1667, 0.1267], ["N", 0.8333, 0.5, 0.1267], ["N", 0.0, 0.8333, 0.1267], ["N", 1.0, 0.3333, 0.1267], ["Ga", 0.1667, 0.6667, 0.1692], ["Ga", 0.3333, 1.0, 0.1692], ["Ga", 0.1667, 0.1667, 0.1692], ["Ga", 0.3333, 0.5, 0.1692], ["Ga", 0.5, 0.8333, 0.1692], ["Ga", 0.5, 0.3333, 0.1692], ["Ga", 0.6667, 0.6667, 0.1692], ["Ga", 0.8333, 1.0, 0.1692], ["Ga", 0.6667, 0.1667, 0.1692], ["Ga", 0.8333, 0.5, 0.1692], ["Ga", 0.0, 0.8333, 0.1692], ["Ga", 1.0, 0.3333, 0.1692], ["N", 0.0, 0.5, 0.1831], ["N", 0.1667, 0.8333, 0.1831], ["N", 0.0, 0.0, 0.1831], ["N", 0.1667, 0.3333, 0.1831], ["N", 0.3333, 0.6667, 0.1831], ["N", 0.3333, 0.1667, 0.1831], ["N", 0.5, 0.5, 0.1831], ["N", 0.6667, 0.8333, 0.1831], ["N", 0.5, 0.0, 0.1831], ["N", 0.6667, 0.3333, 0.1831], ["N", 0.8333, 0.6667, 0.1831], ["N", 0.8333, 0.1667, 0.1831], ["Ga", 0.0, 0.5, 0.2256], ["Ga", 0.1667, 0.8333, 0.2256], ["Ga", 0.0, 0.0, 0.2256], ["Ga", 0.1667, 0.3333, 0.2256], ["Ga", 0.3333, 0.6667, 0.2256], ["Ga", 0.3333, 0.1667, 0.2256], ["Ga", 0.5, 0.5, 0.2256], ["Ga", 0.6667, 0.8333, 0.2256], ["Ga", 0.5, 0.0, 0.2256], ["Ga", 0.6667, 0.3333, 0.2256], ["Ga", 0.8333, 0.6667, 0.2256], ["Ga", 0.8333, 0.1667, 0.2256], ["N", 0.1667, 0.6667, 0.2395], ["N", 0.3333, 1.0, 0.2395], ["N", 0.1667, 0.1667, 0.2395], ["N", 0.3333, 0.5, 0.2395], ["N", 0.5, 0.8333, 0.2395], ["N", 0.5, 0.3333, 0.2395], ["N", 0.6667, 0.6667, 0.2395], ["N", 0.8333, 1.0, 0.2395], ["N", 0.6667, 0.1667, 0.2395], ["N", 0.8333, 0.5, 0.2395], ["N", 0.0, 0.8333, 0.2395], ["N", 1.0, 0.3333, 0.2395], ["H", 0.3333, 1.0, 0.2616], ["H", 0.1667, 0.1667, 0.2616], ["H", 0.3333, 0.5, 0.2616], ["H", 0.5, 0.8333, 0.2616], ["H", 0.6667, 0.6667, 0.2616], ["H", 0.6667, 0.1667, 0.2616], ["H", 0.8333, 0.5, 0.2616], ["H", 0.0, 0.8333, 0.2616], ["H", 1.0, 0.3333, 0.2616], ["O", 0.658, 0.3197, 0.9571], ["O", 0.4192, 0.5526, 0.8806], ["O", 0.4837, 0.9848, 0.9619], ["La", 0.8462, 0.4255, 0.6838], ["Zr", 0.2087, 0.5311, 0.6729], ["Zr", 0.0077, 0.1765, 0.6768], ["O", 0.6821, 0.0202, 0.7623], ["O", 0.0277, 0.9516, 0.7625], ["La", 0.2633, 0.0375, 0.8684], ["La", 0.3774, 0.5874, 0.8021], ["Zr", 0.6653, 0.0259, 0.6733], ["O", 0.622, 0.4637, 0.7017], ["O", 0.4954, 0.4774, 0.9581], ["O", 0.2048, 0.4062, 0.8299], ["O", 0.3834, 0.7739, 0.7708], ["O", 0.9748, 0.2276, 0.7707], ["O", 0.1797, 0.0034, 0.9131], ["O", 0.161, 0.3408, 0.6513], ["O", 0.3384, 0.7862, 0.8336], ["La", 0.8278, 0.9539, 0.7403], ["La", 0.6308, 0.5406, 0.8551], ["O", 0.2319, 0.0051, 0.8154], ["O", 0.6739, 0.3445, 0.6479], ["La", 0.4968, 0.4347, 0.7438], ["La", 0.8187, 0.9446, 0.8683], ["La", 0.3181, 0.9044, 0.6744], ["O", 0.3305, 0.6935, 0.648], ["O", 0.8287, 0.298, 0.909], ["O", 0.1414, 0.3228, 0.9062], ["O", 0.749, 0.7281, 0.8912], ["O", 0.8155, 0.6335, 0.9557], ["O", 0.0403, 0.8352, 0.8611], ["La", 0.4486, 0.2406, 0.8072], ["Zr", 0.32, 0.9857, 0.942], ["La", 0.1752, 0.5367, 0.9332], ["O", 0.0288, 0.5104, 0.65], ["O", 0.9436, 0.6512, 0.6997], ["O", 0.5767, 0.7561, 0.8366], ["Zr", 0.4118, 0.7056, 0.7301], ["La", 0.9625, 0.8146, 0.9236], ["O", 0.019, 0.0055, 0.9608], ["O", 0.9781, 0.4805, 0.9611], ["O", 0.3686, 0.6647, 0.9588], ["O", 0.5778, 0.6878, 0.7418], ["O", 0.719, 0.1005, 0.856], ["Zr", 0.075, 0.3714, 0.7415], ["O", 0.8281, 0.8307, 0.7003], ["O", 0.8684, 0.9799, 0.8147], ["O", 0.227, 0.6791, 0.707], ["La", 0.8348, 0.4384, 0.797], ["O", 0.8697, 0.1715, 0.9615], ["O", 0.5181, 0.8881, 0.7055], ["O", 0.489, 0.4519, 0.6496], ["O", 0.6818, 0.4182, 0.8954], ["Zr", 0.0262, 0.168, 0.9403], ["O", 0.3473, 0.1416, 0.6507], ["La", 0.6151, 0.6576, 0.6779], ["O", 0.3945, 0.2119, 0.7153], ["O", 0.9736, 0.4745, 0.7503], ["O", 0.844, 0.1745, 0.6498], ["Zr", 0.2052, 0.0842, 0.7361], ["Zr", 0.2373, 0.342, 0.8689], ["Zr", 0.504, 0.2939, 0.6738], ["O", 0.1436, 0.9256, 0.7044], ["La", 0.6731, 0.0622, 0.9307], ["O", 0.8835, 0.04, 0.9109], ["O", 0.2861, 0.231, 0.7697], ["O", 0.6634, 0.8636, 0.65], ["Zr", 0.437, 0.7395, 0.8698], ["Zr", 0.8288, 0.4596, 0.9326], ["O", 0.0033, 0.0167, 0.6524], ["O", 0.6474, 0.3281, 0.8358], ["O", 0.9813, 0.6137, 0.9072], ["O", 0.0912, 0.7164, 0.7933], ["La", 0.6479, 0.9754, 0.8098], ["O", 0.5008, 0.477, 0.8057], ["O", 0.3752, 0.5528, 0.6987], ["O", 0.6167, 0.1801, 0.6939], ["O", 0.5144, 0.0081, 0.6458], ["O", 0.4538, 0.0831, 0.9073], ["O", 0.4955, 0.0558, 0.798], ["O", 0.037, 0.3728, 0.6981], ["La", 0.092, 0.1776, 0.8039], ["O", 0.1654, 0.3434, 0.9623], ["O", 0.1122, 0.1409, 0.8552], ["O", 0.0935, 0.1711, 0.717], ["O", 0.5786, 0.861, 0.8976], ["La", 0.4751, 0.3153, 0.9249], ["O", 0.2949, 0.96, 0.7538], ["Zr", 0.7538, 0.29, 0.8679], ["La", 0.0836, 0.724, 0.7385], ["La", 0.0723, 0.6443, 0.8605], ["O", 0.9214, 0.4144, 0.8446], ["O", 0.3414, 0.1539, 0.9615], ["La", 0.55, 0.104, 0.7423], ["O", 0.1562, 0.8119, 0.9583], ["O", 0.3921, 0.2943, 0.8691], ["O", 0.6182, 0.3279, 0.7683], ["O", 0.1276, 0.8255, 0.6469], ["O", 0.2543, 0.6817, 0.8901], ["O", 0.8192, 0.6086, 0.8205], ["O", 0.8164, 0.6806, 0.6488], ["La", 0.5824, 0.6868, 0.9332], ["La", 0.9736, 0.8348, 0.8109], ["O", 0.828, 0.0907, 0.7023], ["Zr", 0.9712, 0.8202, 0.6752], ["Zr", 0.3006, 0.8782, 0.7959], ["O", 0.6833, 0.8705, 0.9604], ["O", 0.2728, 0.4966, 0.7551]]}, "structure_after_r2scan": {"lattice_angstrom": [[9.567, 5.524, 0.0], [-9.567, 5.524, 0.0], [0.0, 0.0, 46.051]], "sites_fractional": [["Ga", 0.0048, 0.5048, 0.6106], ["Ga", 0.1583, 0.8317, 0.6074], ["Ga", 0.9991, 0.0036, 0.6103], ["Ga", 0.1674, 0.3361, 0.6104], ["Ga", 0.3347, 0.6736, 0.6087], ["Ga", 0.3324, 0.1627, 0.6106], ["Ga", 0.4955, 0.4923, 0.6101], ["Ga", 0.6654, 0.8394, 0.61], ["Ga", 0.4994, 0.0026, 0.6066], ["Ga", 0.6677, 0.3364, 0.6079], ["Ga", 0.8279, 0.668, 0.6091], ["Ga", 0.8344, 0.1712, 0.6088], ["N", 0.1665, 0.6691, 0.5948], ["N", 0.3289, 0.9975, 0.5948], ["N", 0.1679, 0.1693, 0.5968], ["N", 0.3327, 0.5024, 0.5965], ["N", 0.5004, 0.8359, 0.5944], ["N", 0.4973, 0.3295, 0.5948], ["N", 0.659, 0.6666, 0.5963], ["N", 0.8337, 0.0032, 0.5957], ["N", 0.6686, 0.1701, 0.5946], ["N", 0.8372, 0.5049, 0.5959], ["N", 0.9937, 0.8364, 0.5948], ["N", 0.002, 0.3367, 0.5958], ["Ga", 0.1664, 0.6666, 0.5528], ["Ga", 0.3326, 0.0, 0.5527], ["Ga", 0.1671, 0.1671, 0.5537], ["Ga", 0.3333, 0.5002, 0.5536], ["Ga", 0.5002, 0.8332, 0.5525], ["Ga", 0.4993, 0.3326, 0.5529], ["Ga", 0.6652, 0.6667, 0.5536], ["Ga", 0.8335, 0.0001, 0.5532], ["Ga", 0.6674, 0.1674, 0.5525], ["Ga", 0.8347, 0.5011, 0.5533], ["Ga", 0.9988, 0.834, 0.5528], ["Ga", 0.0006, 0.3341, 0.5533], ["N", 0.0, 0.5, 0.539], ["N", 0.1667, 0.8333, 0.539], ["N", 0.0, 0.0, 0.539], ["N", 0.1667, 0.3333, 0.539], ["N", 0.3333, 0.6667, 0.539], ["N", 0.3333, 0.1667, 0.539], ["N", 0.5, 0.5, 0.539], ["N", 0.6667, 0.8333, 0.539], ["N", 0.5, 0.0, 0.539], ["N", 0.6667, 0.3333, 0.539], ["N", 0.8333, 0.6667, 0.539], ["N", 0.8333, 0.1667, 0.539], ["Ga", 0.0, 0.5, 0.4965], ["Ga", 0.1667, 0.8333, 0.4965], ["Ga", 0.0, 0.0, 0.4965], ["Ga", 0.1667, 0.3333, 0.4965], ["Ga", 0.3333, 0.6667, 0.4965], ["Ga", 0.3333, 0.1667, 0.4965], ["Ga", 0.5, 0.5, 0.4965], ["Ga", 0.6667, 0.8333, 0.4965], ["Ga", 0.5, 0.0, 0.4965], ["Ga", 0.6667, 0.3333, 0.4965], ["Ga", 0.8333, 0.6667, 0.4965], ["Ga", 0.8333, 0.1667, 0.4965], ["N", 0.1667, 0.6667, 0.4826], ["N", 0.3333, 1.0, 0.4826], ["N", 0.1667, 0.1667, 0.4826], ["N", 0.3333, 0.5, 0.4826], ["N", 0.5, 0.8333, 0.4826], ["N", 0.5, 0.3333, 0.4826], ["N", 0.6667, 0.6667, 0.4826], ["N", 0.8333, 1.0, 0.4826], ["N", 0.6667, 0.1667, 0.4826], ["N", 0.8333, 0.5, 0.4826], ["N", 0.0, 0.8333, 0.4826], ["N", 1.0, 0.3333, 0.4826], ["Ga", 0.1667, 0.6667, 0.4401], ["Ga", 0.3333, 1.0, 0.4401], ["Ga", 0.1667, 0.1667, 0.4401], ["Ga", 0.3333, 0.5, 0.4401], ["Ga", 0.5, 0.8333, 0.4401], ["Ga", 0.5, 0.3333, 0.4401], ["Ga", 0.6667, 0.6667, 0.4401], ["Ga", 0.8333, 1.0, 0.4401], ["Ga", 0.6667, 0.1667, 0.4401], ["Ga", 0.8333, 0.5, 0.4401], ["Ga", 0.0, 0.8333, 0.4401], ["Ga", 1.0, 0.3333, 0.4401], ["N", 0.0, 0.5, 0.4262], ["N", 0.1667, 0.8333, 0.4262], ["N", 0.0, 0.0, 0.4262], ["N", 0.1667, 0.3333, 0.4262], ["N", 0.3333, 0.6667, 0.4262], ["N", 0.3333, 0.1667, 0.4262], ["N", 0.5, 0.5, 0.4262], ["N", 0.6667, 0.8333, 0.4262], ["N", 0.5, 0.0, 0.4262], ["N", 0.6667, 0.3333, 0.4262], ["N", 0.8333, 0.6667, 0.4262], ["N", 0.8333, 0.1667, 0.4262], ["Ga", 0.0, 0.5, 0.3837], ["Ga", 0.1667, 0.8333, 0.3837], ["Ga", 0.0, 0.0, 0.3837], ["Ga", 0.1667, 0.3333, 0.3837], ["Ga", 0.3333, 0.6667, 0.3837], ["Ga", 0.3333, 0.1667, 0.3837], ["Ga", 0.5, 0.5, 0.3837], ["Ga", 0.6667, 0.8333, 0.3837], ["Ga", 0.5, 0.0, 0.3837], ["Ga", 0.6667, 0.3333, 0.3837], ["Ga", 0.8333, 0.6667, 0.3837], ["Ga", 0.8333, 0.1667, 0.3837], ["N", 0.1667, 0.6667, 0.3698], ["N", 0.3333, 1.0, 0.3698], ["N", 0.1667, 0.1667, 0.3698], ["N", 0.3333, 0.5, 0.3698], ["N", 0.5, 0.8333, 0.3698], ["N", 0.5, 0.3333, 0.3698], ["N", 0.6667, 0.6667, 0.3698], ["N", 0.8333, 1.0, 0.3698], ["N", 0.6667, 0.1667, 0.3698], ["N", 0.8333, 0.5, 0.3698], ["N", 0.0, 0.8333, 0.3698], ["N", 1.0, 0.3333, 0.3698], ["H", 0.3333, 1.0, 0.3476], ["H", 0.1667, 0.1667, 0.3476], ["H", 0.3333, 0.5, 0.3476], ["H", 0.5, 0.8333, 0.3476], ["H", 0.6667, 0.6667, 0.3476], ["H", 0.6667, 0.1667, 0.3476], ["H", 0.8333, 0.5, 0.3476], ["H", 0.0, 0.8333, 0.3476], ["H", 1.0, 0.3333, 0.3476], ["Ga", 0.9994, 0.4962, 0.0009], ["Ga", 0.1647, 0.8273, 0.9989], ["Ga", 0.0043, 0.9986, 0.001], ["Ga", 0.173, 0.3368, 0.0012], ["Ga", 0.3421, 0.6674, 0.9989], ["Ga", 0.3341, 0.1599, 0.0], ["Ga", 0.5008, 0.4961, 0.9996], ["Ga", 0.6731, 0.84, 0.0008], ["Ga", 0.4974, 0.9946, 0.0011], ["Ga", 0.6665, 0.3289, 0.999], ["Ga", 0.8313, 0.6609, 0.9972], ["Ga", 0.8423, 0.1679, 0.0019], ["N", 0.1704, 0.6636, 0.0127], ["N", 0.3304, 0.9929, 0.0145], ["N", 0.1712, 0.1671, 0.014], ["N", 0.339, 0.5015, 0.0144], ["N", 0.5033, 0.8326, 0.0146], ["N", 0.5012, 0.3291, 0.0135], ["N", 0.6689, 0.6668, 0.0125], ["N", 0.84, 0.0013, 0.0152], ["N", 0.6693, 0.1635, 0.0129], ["N", 0.8318, 0.4972, 0.0134], ["N", 0.998, 0.827, 0.0128], ["N", 0.0048, 0.3347, 0.0152], ["Ga", 0.1678, 0.6667, 0.0557], ["Ga", 0.3324, 0.9989, 0.0565], ["Ga", 0.1676, 0.167, 0.0563], ["Ga", 0.3344, 0.5007, 0.0564], ["Ga", 0.5, 0.8328, 0.0565], ["Ga", 0.5001, 0.3328, 0.056], ["Ga", 0.6673, 0.6666, 0.0555], ["Ga", 0.8342, 0.0, 0.057], ["Ga", 0.6669, 0.1665, 0.056], ["Ga", 0.8328, 0.5, 0.0559], ["Ga", 0.9994, 0.8318, 0.0557], ["Ga", 0.0009, 0.3339, 0.057], ["N", 0.0, 0.5, 0.0703], ["N", 0.1667, 0.8333, 0.0703], ["N", 0.0, 0.0, 0.0703], ["N", 0.1667, 0.3333, 0.0703], ["N", 0.3333, 0.6667, 0.0703], ["N", 0.3333, 0.1667, 0.0703], ["N", 0.5, 0.5, 0.0703], ["N", 0.6667, 0.8333, 0.0703], ["N", 0.5, 0.0, 0.0703], ["N", 0.6667, 0.3333, 0.0703], ["N", 0.8333, 0.6667, 0.0703], ["N", 0.8333, 0.1667, 0.0703], ["Ga", 0.0, 0.5, 0.1128], ["Ga", 0.1667, 0.8333, 0.1128], ["Ga", 0.0, 0.0, 0.1128], ["Ga", 0.1667, 0.3333, 0.1128], ["Ga", 0.3333, 0.6667, 0.1128], ["Ga", 0.3333, 0.1667, 0.1128], ["Ga", 0.5, 0.5, 0.1128], ["Ga", 0.6667, 0.8333, 0.1128], ["Ga", 0.5, 0.0, 0.1128], ["Ga", 0.6667, 0.3333, 0.1128], ["Ga", 0.8333, 0.6667, 0.1128], ["Ga", 0.8333, 0.1667, 0.1128], ["N", 0.1667, 0.6667, 0.1267], ["N", 0.3333, 1.0, 0.1267], ["N", 0.1667, 0.1667, 0.1267], ["N", 0.3333, 0.5, 0.1267], ["N", 0.5, 0.8333, 0.1267], ["N", 0.5, 0.3333, 0.1267], ["N", 0.6667, 0.6667, 0.1267], ["N", 0.8333, 1.0, 0.1267], ["N", 0.6667, 0.1667, 0.1267], ["N", 0.8333, 0.5, 0.1267], ["N", 0.0, 0.8333, 0.1267], ["N", 1.0, 0.3333, 0.1267], ["Ga", 0.1667, 0.6667, 0.1692], ["Ga", 0.3333, 1.0, 0.1692], ["Ga", 0.1667, 0.1667, 0.1692], ["Ga", 0.3333, 0.5, 0.1692], ["Ga", 0.5, 0.8333, 0.1692], ["Ga", 0.5, 0.3333, 0.1692], ["Ga", 0.6667, 0.6667, 0.1692], ["Ga", 0.8333, 1.0, 0.1692], ["Ga", 0.6667, 0.1667, 0.1692], ["Ga", 0.8333, 0.5, 0.1692], ["Ga", 0.0, 0.8333, 0.1692], ["Ga", 1.0, 0.3333, 0.1692], ["N", 0.0, 0.5, 0.1831], ["N", 0.1667, 0.8333, 0.1831], ["N", 0.0, 0.0, 0.1831], ["N", 0.1667, 0.3333, 0.1831], ["N", 0.3333, 0.6667, 0.1831], ["N", 0.3333, 0.1667, 0.1831], ["N", 0.5, 0.5, 0.1831], ["N", 0.6667, 0.8333, 0.1831], ["N", 0.5, 0.0, 0.1831], ["N", 0.6667, 0.3333, 0.1831], ["N", 0.8333, 0.6667, 0.1831], ["N", 0.8333, 0.1667, 0.1831], ["Ga", 0.0, 0.5, 0.2256], ["Ga", 0.1667, 0.8333, 0.2256], ["Ga", 0.0, 0.0, 0.2256], ["Ga", 0.1667, 0.3333, 0.2256], ["Ga", 0.3333, 0.6667, 0.2256], ["Ga", 0.3333, 0.1667, 0.2256], ["Ga", 0.5, 0.5, 0.2256], ["Ga", 0.6667, 0.8333, 0.2256], ["Ga", 0.5, 0.0, 0.2256], ["Ga", 0.6667, 0.3333, 0.2256], ["Ga", 0.8333, 0.6667, 0.2256], ["Ga", 0.8333, 0.1667, 0.2256], ["N", 0.1667, 0.6667, 0.2395], ["N", 0.3333, 1.0, 0.2395], ["N", 0.1667, 0.1667, 0.2395], ["N", 0.3333, 0.5, 0.2395], ["N", 0.5, 0.8333, 0.2395], ["N", 0.5, 0.3333, 0.2395], ["N", 0.6667, 0.6667, 0.2395], ["N", 0.8333, 1.0, 0.2395], ["N", 0.6667, 0.1667, 0.2395], ["N", 0.8333, 0.5, 0.2395], ["N", 0.0, 0.8333, 0.2395], ["N", 1.0, 0.3333, 0.2395], ["H", 0.3333, 1.0, 0.2616], ["H", 0.1667, 0.1667, 0.2616], ["H", 0.3333, 0.5, 0.2616], ["H", 0.5, 0.8333, 0.2616], ["H", 0.6667, 0.6667, 0.2616], ["H", 0.6667, 0.1667, 0.2616], ["H", 0.8333, 0.5, 0.2616], ["H", 0.0, 0.8333, 0.2616], ["H", 1.0, 0.3333, 0.2616], ["O", 0.6685, 0.3229, 0.9583], ["O", 0.315, 0.5924, 0.8819], ["O", 0.4801, 0.9808, 0.961], ["La", 0.8438, 0.4269, 0.6832], ["Zr", 0.2093, 0.5291, 0.6746], ["Zr", 0.003, 0.1749, 0.6762], ["O", 0.6872, 0.0394, 0.7615], ["O", 0.0202, 0.9389, 0.7606], ["La", 0.2659, 0.0406, 0.868], ["La", 0.3582, 0.6014, 0.809], ["Zr", 0.6603, 0.0286, 0.6733], ["O", 0.6148, 0.4655, 0.7014], ["O", 0.5016, 0.4871, 0.9596], ["O", 0.1666, 0.4123, 0.831], ["O", 0.4044, 0.7927, 0.7755], ["O", 0.9819, 0.24, 0.7681], ["O", 0.1907, 0.0233, 0.9127], ["O", 0.1604, 0.3423, 0.6518], ["O", 0.3161, 0.803, 0.8359], ["La", 0.826, 0.9597, 0.7393], ["La", 0.6276, 0.5437, 0.8573], ["O", 0.2279, 0.0134, 0.8142], ["O", 0.6716, 0.3476, 0.6476], ["La", 0.4775, 0.4389, 0.7405], ["La", 0.7928, 0.9427, 0.8691], ["La", 0.313, 0.8998, 0.6758], ["O", 0.3313, 0.6877, 0.6491], ["O", 0.8251, 0.302, 0.9093], ["O", 0.1168, 0.3245, 0.9054], ["O", 0.7413, 0.7318, 0.8923], ["O", 0.8233, 0.6421, 0.9559], ["O", 0.0398, 0.8371, 0.8611], ["La", 0.4365, 0.2487, 0.8059], ["Zr", 0.3218, 0.9646, 0.9355], ["La", 0.1753, 0.5463, 0.9317], ["O", 0.0309, 0.5104, 0.6506], ["O", 0.9387, 0.6514, 0.6983], ["O", 0.5566, 0.7777, 0.8414], ["Zr", 0.41, 0.714, 0.7335], ["La", 0.9665, 0.8316, 0.9236], ["O", 0.02, 0.0092, 0.961], ["O", 0.9833, 0.4841, 0.9608], ["O", 0.3632, 0.6673, 0.9588], ["O", 0.5795, 0.6978, 0.7412], ["O", 0.6969, 0.1009, 0.8569], ["Zr", 0.0736, 0.3999, 0.743], ["O", 0.8264, 0.8329, 0.6997], ["O", 0.8706, 0.9966, 0.8164], ["O", 0.2209, 0.6735, 0.7102], ["La", 0.8197, 0.4491, 0.798], ["O", 0.8748, 0.1747, 0.9619], ["O", 0.5122, 0.8919, 0.7063], ["O", 0.4857, 0.456, 0.6497], ["O", 0.6887, 0.4324, 0.8974], ["Zr", 0.0286, 0.173, 0.9399], ["O", 0.3445, 0.1454, 0.6503], ["La", 0.6115, 0.6629, 0.6782], ["O", 0.3885, 0.2111, 0.7142], ["O", 0.9571, 0.4833, 0.7522], ["O", 0.8388, 0.1755, 0.6495], ["Zr", 0.1991, 0.0836, 0.7349], ["Zr", 0.2288, 0.3643, 0.8701], ["Zr", 0.5004, 0.2962, 0.6733], ["O", 0.1408, 0.9232, 0.7036], ["La", 0.6778, 0.0773, 0.9321], ["O", 0.8967, 0.0314, 0.9106], ["O", 0.2763, 0.2361, 0.7677], ["O", 0.6599, 0.8666, 0.65], ["Zr", 0.425, 0.7957, 0.8735], ["Zr", 0.8303, 0.4697, 0.933], ["O", 0.9995, 0.0167, 0.6515], ["O", 0.6178, 0.3279, 0.8394], ["O", 0.9957, 0.6183, 0.9085], ["O", 0.0883, 0.7256, 0.7937], ["La", 0.6431, 0.9836, 0.8082], ["O", 0.4499, 0.4628, 0.8194], ["O", 0.3707, 0.5487, 0.7022], ["O", 0.616, 0.1851, 0.6936], ["O", 0.5065, 0.0079, 0.6462], ["O", 0.4801, 0.112, 0.9055], ["O", 0.4923, 0.0669, 0.798], ["O", 0.0363, 0.3714, 0.6997], ["La", 0.0932, 0.1998, 0.8041], ["O", 0.173, 0.3476, 0.9614], ["O", 0.1583, 0.1733, 0.8531], ["O", 0.0832, 0.1492, 0.7139], ["O", 0.5831, 0.8749, 0.9011], ["La", 0.4702, 0.3104, 0.9281], ["O", 0.2939, 0.9594, 0.7526], ["Zr", 0.733, 0.2914, 0.8701], ["La", 0.0657, 0.7314, 0.7387], ["La", 0.0736, 0.6519, 0.8622], ["O", 0.896, 0.4265, 0.8464], ["O", 0.3422, 0.1346, 0.9606], ["La", 0.5487, 0.116, 0.7419], ["O", 0.158, 0.8199, 0.9583], ["O", 0.4055, 0.3744, 0.8829], ["O", 0.6056, 0.3441, 0.7691], ["O", 0.1269, 0.8259, 0.6468], ["O", 0.2843, 0.8276, 0.8972], ["O", 0.7966, 0.6197, 0.8179], ["O", 0.8123, 0.6837, 0.6484], ["La", 0.5797, 0.6916, 0.9338], ["La", 0.972, 0.8466, 0.8109], ["O", 0.8236, 0.0918, 0.7014], ["Zr", 0.9686, 0.8238, 0.6741], ["Zr", 0.296, 0.8895, 0.795], ["O", 0.686, 0.8707, 0.9613], ["O", 0.2711, 0.5169, 0.759]]}, "definitions": "The barrier for holes is the channel's valence edge less the insulator's, and that for electrons is the insulator's conduction edge less the channel's. By our own rule, the glass's valence edge passes over one filled level for every 20 anions, which in oxides usually puts it 0.2 to 0.7 eV under the highest, and with nitrogen can put it further. Its conduction edge passes over up to as many empty levels that are spread over fewer than ten atoms.", "run_times": ["r²SCAN and HSE06 on the channel's crystal (4 atoms): 11 s on 16 vCPUs (Intel Xeon).", "melt, quench and vibrations of the glass with PET-MAD, 6 runs (100 atoms): 2,197 to 2,716 s each on 4 vCPUs (AMD EPYC).", "r²SCAN relaxation of the glass in the DFT code, 6 runs (100 atoms): 167 to 1,066 s each on 16 vCPUs (AMD EPYC, Intel Xeon).", "levels of the glass in the DFT code, once with HSE06 and twice with dielectric-dependent PBE0, 6 runs (100 atoms): 274 to 711 s each on 16 vCPUs (AMD EPYC, Intel Xeon).", "melt and quench of the insulator on the channel with PET-MAD, 10 runs (277 atoms): 741 to 1,752 s each on 16 vCPUs (AMD EPYC, Intel Xeon).", "r²SCAN relaxation of the stack in the DFT code, 10 runs (367 atoms): 676 to 1,892 s each on 16 vCPUs (Intel Xeon)."]}